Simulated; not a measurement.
{"material": "amorphous SiO₂/largely crystalline HfO₂ with an oxide layer of 75% Sr and 25% Ti", "family": "dipole layers between amorphous silica and largely crystalline hafnia", "design": {"dopant": "Ti", "codopant": "Sr", "share": 75}, "added_cations_1e14_per_cm2": {"Sr": 5.44, "Ti": 1.81}, "method": "Learned potentials made this structure. NEP89 quenched the two films, and PET-MAD relaxed them, and then, with every mass set to 25 u, melted the middle of the stack at 5000 K, held it at 3200 K for 4.5 ps, cooled it to 1400 K in 9 ps and then to 100 K, and relaxed it. r²SCAN at 500 eV (PAW, Γ point, dipole correction) then relaxed it for up to 12 steps, towards 0.12 eV/Å. Atoms tagged 0 stayed where the potentials put them, and those tagged 2 moved as one body. The undoped stacks' and crystalline oxides' values were calculated beforehand in the DFT code, with the same PAW files. A threshold shift is the vacuum step of a blank, which is the same stack with a layer of HfO₂, less this stack's.", "check_against_measurements": "This method missed its check: for six elements, differences between mean shifts were 0.32 V off, where 0.25 was allowed and predicting no change gives 0.44. That supports a large change's direction, and not its size. The other quantities are unchecked. Measured with Sr alone, in other stacks: the most negative of five caps of unknown dose (Kirsch et al., Applied Physics Letters, 2008), whose shifts were 0.25 to 0.6 V in size (Sivasubramani et al., VLSI Symposium 2007). Measured with Ti alone, in other stacks: about +0.25 V for 1 nm of its oxide (Maeng et al., Applied Physics Letters 96, 082905, 2010).", "limits": "There is no silicon channel, gate metal or fixed charge, and the layer was put at the interface by hand. The potentials have no explicit long-range electrostatics. PET-MAD's energies favour large dipoles more than r²SCAN's do, so it probably exaggerates differences between layers. The slab's free faces can set its gap. The melt's height is fixed by an assumed volume for each oxide, which the added thickness mostly repeats.", "note": "This is one small glass. Its step scatters from glass to glass by 0.6 to 1.2 V, depending on the layer, so only the mean of many is a prediction. A state's shares are as the DFT code divides it among the atoms, and another division would give other shares.", "zero_of_the_shifts": "The blank only adds HfO₂ to HfO₂, which should shift nothing, yet its vacuum step lies 0.26 ± 0.05 V from that of the stack with no layer, for an unknown cause. So the zero of these shifts is unsure by about that much, and those from the blank were mostly more negative than the measured ones.", "threshold_shift_of_all_cells_V": {"mean": -0.927, "standard_error": 0.08, "cells": 128, "mean_from_the_stack_with_no_layer": -0.662}, "r2SCAN": {"vacuum_step_hafnia_less_silica_eV": -0.364, "slab_gap_eV": 3.95, "highest_filled_state_shares": {"O": 0.95, "Si": 0.0, "Hf": 0.04, "Ti": 0.0, "Sr": 0.0}, "lowest_empty_state_shares": {"O": 0.22, "Si": 0.01, "Hf": 0.03, "Ti": 0.74, "Sr": 0.01}, "threshold_shift_V": -1.032, "largest_force_left_eV_per_angstrom": 0.386, "dopants": {"Sr": {"effective_coordination_number": 6.31, "oxygen_bond_angstrom": 2.602, "share_of_its_oxygens_on_Si": 0.53, "share_of_its_oxygens_on_Hf": 0.62}, "Ti": {"effective_coordination_number": 4.03, "oxygen_bond_angstrom": 1.847, "share_of_its_oxygens_on_Si": 0.56, "share_of_its_oxygens_on_Hf": 0.56}}, "Si_O_Si_bridges": 42, "oxygens_on_one_Si": 13, "O_O_bonds": 0}, "structure_from_the_learned_potentials": {"cell_angstrom": [10.5, 10.5, 29.0], "elements": "O O Si O Si O O O O O Si Si O O O O O O O Si O O Si O O O O O Si O O O O Si O Si O Si O O Si O O O Si O O O Si O Si Si Si Si Si O O O O O O O O O Si Si Si Si O Si O Si O O O Hf O O O O O O O Hf Hf O O O O O Hf Hf O O O O O O Hf Hf O O Hf O Hf O O Hf Hf O Hf Hf O O Hf O Hf O O Hf O O O O O O Hf O Hf O O Hf O O O Hf O Hf Hf O O Hf Hf O Ti O O Ti O O O Sr Sr Sr Sr O O O Sr O O Sr", "tags": "111011001000011111000100110010101011101010011011010000000011000001111111212212121112222111212211112111111221122112221222212122221122111211222112111111111111111111", "positions_angstrom": [[0.739, 0.753, 12.418], [10.198, 4.717, 9.518], [2.357, 0.373, 9.499], [2.556, 7.418, 8.708], [0.582, 2.075, 11.396], [1.833, 3.361, 11.908], [2.048, 0.667, 7.881], [3.734, 3.728, 5.947], [1.477, 9.54, 9.9], [0.396, 8.59, 7.663], [4.088, 7.032, 8.357], [5.14, 9.681, 6.828], [4.251, 5.845, 7.27], [2.837, 7.855, 14.514], [3.855, 10.421, 10.109], [7.51, 4.106, 12.485], [0.144, 7.368, 9.937], [0.743, 5.708, 11.762], [7.866, 5.01, 7.558], [4.957, 4.532, 6.632], [5.914, 10.472, 8.03], [8.206, 0.001, 9.362], [1.022, 4.642, 8.521], [4.654, 8.32, 7.568], [7.306, 1.929, 10.935], [6.16, 8.956, 10.097], [7.579, 8.41, 7.859], [7.849, 2.363, 8.298], [2.18, 3.779, 16.373], [9.134, 9.117, 5.786], [7.707, 1.704, 13.544], [1.551, 3.405, 7.609], [7.043, 4.45, 9.895], [1.189, 8.236, 9.011], [4.643, 9.958, 14.828], [10.125, 5.968, 10.573], [4.161, 8.126, 11.532], [7.139, 3.821, 8.378], [9.987, 2.786, 12.507], [9.204, 5.132, 5.415], [2.088, 4.822, 11.299], [6.347, 9.361, 5.753], [3.873, 10.435, 6.155], [2.178, 4.879, 9.654], [4.923, 9.517, 11.01], [7.524, 7.031, 5.672], [6.033, 6.117, 11.839], [2.112, 2.431, 15.534], [2.306, 0.413, 6.297], [1.845, 1.634, 10.307], [7.704, 5.474, 6.01], [7.001, 9.549, 8.853], [0.225, 5.644, 5.803], [2.143, 3.384, 6.067], [7.676, 8.526, 6.233], [5.615, 3.677, 7.848], [6.231, 4.824, 5.603], [2.024, 1.841, 5.564], [4.817, 6.466, 9.651], [9.883, 1.873, 10.167], [0.423, 7.21, 5.347], [0.58, 5.734, 7.397], [1.295, 9.807, 5.631], [1.266, 4.502, 5.238], [0.193, 8.676, 6.072], [4.595, 6.584, 11.24], [7.28, 5.19, 11.3], [8.353, 1.587, 9.729], [8.654, 6.092, 11.222], [6.859, 2.533, 12.413], [5.329, 2.636, 12.776], [3.231, 9.25, 15.22], [9.191, 6.856, 21.927], [0.029, 9.469, 16.14], [7.441, 9.609, 23.701], [5.694, 8.32, 23.321], [3.959, 0.71, 20.091], [2.196, 4.336, 21.737], [0.58, 8.338, 18.941], [3.945, 1.926, 23.76], [5.412, 1.19, 17.936], [2.115, 10.374, 14.839], [7.398, 4.777, 16.103], [9.198, 3.078, 23.325], [0.443, 0.492, 22.226], [5.699, 4.328, 21.74], [0.447, 1.926, 23.754], [0.416, 5.977, 20.138], [2.192, 6.017, 18.305], [7.338, 10.314, 15.417], [9.192, 8.321, 23.319], [9.182, 7.724, 19.011], [3.939, 9.611, 23.695], [7.443, 7.169, 23.748], [8.871, 3.675, 18.533], [2.288, 0.734, 17.973], [3.986, 6.024, 20.117], [7.465, 6.607, 19.77], [7.443, 5.737, 22.221], [8.801, 8.716, 15.383], [3.655, 8.498, 19.547], [2.121, 3.451, 18.018], [5.539, 7.468, 19.597], [8.412, 8.385, 17.415], [2.052, 7.358, 19.805], [3.94, 7.171, 23.747], [3.943, 4.366, 23.693], [2.162, 1.904, 19.606], [0.836, 0.738, 16.412], [0.439, 9.612, 23.692], [3.942, 5.74, 22.221], [7.488, 5.11, 18.01], [7.486, 1.354, 20.046], [7.447, 1.924, 23.762], [3.944, 0.492, 22.233], [0.445, 4.367, 23.688], [3.986, 4.762, 18.491], [5.697, 9.579, 21.742], [2.194, 6.859, 21.923], [5.698, 3.075, 23.328], [2.196, 1.607, 21.939], [6.025, 3.808, 18.62], [5.693, 6.853, 21.931], [9.451, 6.083, 17.931], [2.191, 9.582, 21.737], [9.196, 4.332, 21.738], [2.196, 3.078, 23.323], [5.696, 1.604, 21.946], [4.197, 10.066, 18.291], [0.516, 3.179, 19.874], [9.194, 1.607, 21.941], [7.445, 0.49, 22.234], [0.504, 0.716, 20.172], [9.819, 7.145, 14.705], [5.917, 9.075, 18.634], [2.192, 8.323, 23.316], [3.833, 3.201, 19.78], [5.606, 2.099, 19.664], [0.442, 5.742, 22.215], [7.448, 4.365, 23.696], [9.187, 9.582, 21.741], [9.425, 1.894, 19.598], [0.364, 4.696, 18.569], [0.444, 7.171, 23.743], [9.551, 1.194, 13.518], [3.428, 5.594, 11.82], [5.531, 10.212, 12.318], [6.29, 9.731, 14.085], [6.803, 8.047, 14.375], [9.825, 1.235, 17.784], [9.96, 1.729, 15.178], [3.26, 1.682, 13.374], [0.885, 8.794, 12.973], [7.639, 1.842, 16.531], [1.197, 7.259, 16.365], [5.486, 6.232, 17.939], [9.291, 9.831, 13.641], [3.311, 8.956, 16.82], [5.405, 6.136, 15.28], [0.809, 4.69, 16.292], [3.607, 4.609, 16.353], [9.49, 4.709, 14.304]]}, "structure_after_r2SCAN": {"cell_angstrom": [10.5, 10.5, 29.0], "elements": "O O Si O Si O O O O O Si Si O O O O O O O Si O O Si O O O O O Si O O O O Si O Si O Si O O Si O O O Si O O O Si O Si Si Si Si Si O O O O O O O O O Si Si Si Si O Si O Si O O O Hf O O O O O O O Hf Hf O O O O O Hf Hf O O O O O O Hf Hf O O Hf O Hf O O Hf Hf O Hf Hf O O Hf O Hf O O Hf O O O O O O Hf O Hf O O Hf O O O Hf O Hf Hf O O Hf Hf O Ti O O Ti O O O Sr Sr Sr Sr O O O Sr O O Sr", "tags": "111011001000011111000100110010101011101010011011010000000011000001111111212212121112222111212211112111111221122112221222212122221122111211222112111111111111111111", "positions_angstrom": [[0.735, 0.707, 12.207], [10.197, 4.716, 9.507], [2.395, 0.362, 9.474], [2.556, 7.418, 8.708], [0.592, 2.056, 11.239], [1.777, 3.362, 11.84], [2.048, 0.667, 7.881], [3.734, 3.728, 5.947], [1.502, 9.544, 9.885], [0.396, 8.59, 7.663], [4.088, 7.032, 8.357], [5.14, 9.681, 6.828], [4.251, 5.845, 7.27], [3.301, 7.513, 14.09], [3.881, 10.413, 10.101], [7.562, 4.135, 12.436], [0.147, 7.383, 9.93], [0.742, 5.71, 11.718], [7.866, 5.01, 7.558], [4.957, 4.532, 6.632], [5.914, 10.472, 8.03], [8.24, -0.023, 9.307], [1.022, 4.642, 8.521], [4.654, 8.32, 7.568], [7.459, 1.902, 10.892], [6.194, 8.978, 10.128], [7.579, 8.41, 7.859], [7.849, 2.363, 8.298], [2.499, 3.508, 15.754], [9.134, 9.117, 5.786], [7.688, 1.71, 13.48], [1.551, 3.405, 7.609], [7.024, 4.45, 9.882], [1.189, 8.236, 9.011], [4.998, 9.596, 15.132], [10.116, 5.981, 10.544], [4.123, 8.097, 11.426], [7.139, 3.821, 8.378], [9.9, 2.714, 12.213], [9.204, 5.132, 5.415], [2.078, 4.816, 11.261], [6.347, 9.361, 5.753], [3.873, 10.435, 6.155], [2.189, 4.895, 9.623], [4.918, 9.486, 11.01], [7.524, 7.031, 5.672], [6.016, 6.104, 11.835], [2.336, 2.162, 14.922], [2.306, 0.413, 6.297], [1.972, 1.659, 10.27], [7.704, 5.474, 6.01], [7.001, 9.549, 8.853], [0.225, 5.644, 5.803], [2.143, 3.384, 6.067], [7.676, 8.526, 6.233], [5.615, 3.677, 7.848], [6.231, 4.824, 5.603], [2.024, 1.841, 5.564], [4.847, 6.448, 9.625], [10.014, 1.824, 9.91], [0.423, 7.21, 5.347], [0.58, 5.734, 7.397], [1.295, 9.807, 5.631], [1.266, 4.502, 5.238], [0.193, 8.676, 6.072], [4.578, 6.558, 11.207], [7.285, 5.209, 11.264], [8.44, 1.56, 9.643], [8.63, 6.135, 11.139], [6.932, 2.557, 12.314], [5.381, 2.721, 12.49], [3.507, 8.901, 14.866], [9.554, 6.512, 21.241], [0.377, 9.266, 15.367], [7.804, 9.265, 23.014], [6.057, 7.976, 22.635], [4.321, 0.395, 19.398], [2.559, 3.992, 21.051], [0.982, 8.075, 18.378], [4.308, 1.582, 23.073], [5.736, 0.94, 17.292], [2.568, 10.081, 14.238], [7.732, 4.545, 15.539], [9.561, 2.733, 22.639], [0.806, 0.148, 21.54], [6.062, 3.984, 21.054], [0.81, 1.582, 23.068], [0.721, 5.742, 19.469], [2.55, 5.713, 17.686], [7.625, 10.124, 15.224], [9.555, 7.977, 22.633], [9.663, 7.334, 18.639], [4.302, 9.266, 23.009], [7.806, 6.824, 23.061], [9.217, 3.387, 17.904], [2.646, 0.522, 17.3], [4.372, 5.731, 19.445], [7.807, 6.266, 19.192], [7.806, 5.393, 21.535], [9.018, 8.501, 15.068], [4.076, 8.239, 18.946], [2.457, 3.17, 17.382], [5.901, 7.204, 18.912], [8.922, 8.168, 17.079], [2.486, 7.095, 19.15], [4.303, 6.826, 23.061], [4.306, 4.021, 23.007], [2.518, 1.617, 18.958], [1.165, 0.517, 15.825], [0.802, 9.267, 23.005], [4.305, 5.395, 21.535], [7.835, 4.875, 17.439], [7.836, 1.042, 19.374], [7.81, 1.58, 23.076], [4.307, 0.148, 21.547], [0.808, 4.023, 23.002], [4.354, 4.46, 17.838], [6.06, 9.235, 21.056], [2.557, 6.514, 21.237], [6.061, 2.73, 22.641], [2.559, 1.262, 21.253], [6.4, 3.496, 17.963], [6.056, 6.508, 21.244], [9.801, 5.799, 17.331], [2.554, 9.238, 21.051], [9.559, 3.987, 21.051], [2.559, 2.734, 22.637], [6.059, 1.259, 21.26], [4.54, 9.769, 17.54], [0.876, 2.904, 19.248], [9.557, 1.263, 21.255], [7.808, 0.145, 21.548], [0.874, 0.428, 19.515], [9.977, 6.971, 14.264], [6.226, 8.722, 17.798], [2.555, 7.978, 22.63], [4.188, 2.92, 19.129], [5.94, 1.796, 19.026], [0.805, 5.397, 21.529], [7.811, 4.021, 23.009], [9.55, 9.238, 21.054], [9.783, 1.619, 18.985], [0.706, 4.399, 17.934], [0.807, 6.827, 23.057], [9.523, 1.035, 13.198], [3.432, 5.552, 11.775], [5.401, 10.164, 12.378], [6.486, 9.554, 14.016], [7.05, 7.884, 14.109], [10.226, 0.942, 17.211], [10.147, 1.542, 14.76], [3.396, 1.512, 12.803], [0.97, 8.747, 12.759], [7.856, 1.79, 16.098], [1.418, 6.984, 15.847], [5.85, 5.925, 17.29], [9.233, 9.708, 13.205], [3.182, 8.597, 16.448], [5.699, 5.76, 14.611], [1.142, 4.433, 15.697], [3.942, 4.284, 15.702], [9.7, 4.527, 13.99]]}, "run_times": ["melt and quench of 2 cells with the learned potential PET-MAD, 64 runs (162 atoms): 2,042 to 5,028 s each on 4 vCPUs (AMD EPYC, Intel Xeon).", "r²SCAN relaxation, 128 runs (162 atoms): 118 to 1,230 s each on 16 vCPUs (AMD EPYC, Intel Xeon).", "HSE06 single point, 4 runs (162 atoms): 370 to 527 s each on 16 vCPUs (AMD EPYC)."]}